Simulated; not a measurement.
{"formula": "TiO2", "space_group": "Pbca", "property": "point defect", "of": {"defect": "C on O's site", "site": ["O", "8c", 0.1829, 0.5103, 0.3511]}, "method": {"name": "HSE06 supercell at one k-point, with the atoms held where r²SCAN left them after a search in PBEsol, and corrected for its size", "program": "VASP 6.6.1, with our DFT code for the band gap and the permittivities, and pydefect 0.10.1 for the correction", "known_error": "Only two deep acceptors' levels were checked, which were 0.06 and 0.13 eV deeper than measured."}, "notes": ["In such a compound of Ti, HSE06's gap may be too wide as well as too narrow, and the levels' depths err with it.", "The remaining notes are on the crystal's structure and ground state.", "The gap in r²SCAN is typically 20 to 30% too narrow, by our tests."], "caution": "Some of these results are doubtful; see the notes after them.", "values": {"host_band_gap_eV": 3.87, "stable_charges": [4, -2], "further_charges_may_be_stable": true, "transition_levels": [{"charges": "+4/-2", "above_valence_band_eV": 3.13, "below_conduction_band_eV": 0.74}]}, "structure": {"cell": {"a": 5.135, "b": 9.189, "c": 5.454}, "sites": [["Ti", "8c", 0.1382, 0.129, 0.0944], ["O", "8c", 0.0353, 0.7302, 0.11], ["O", "8c", 0.1829, 0.5103, 0.3511]], "relaxed_in": "r²SCAN", "starting_structure": "a measured one from the Crystallography Open Database"}, "ground_state": {"method": "r²SCAN", "program": "our DFT code", "energy_above_hull_meV_per_atom": 0, "magnetic_order": "none"}, "notes_on_the_results": {"notes": ["Charges from +4 to −2 were calculated, in a supercell of 96 atoms whose images lie 10.7 Å apart. There, at one mean-value k-point, away from Γ, VASP relaxed 23 defect structures with PBEsol, and then, with r²SCAN, the best at each charge that the defect held. A relaxation stops, often at its first step in the second functional, once it is predicted to gain under 4 meV more in the first or 8 meV in the second, and that gain is counted. One that runs out of steps may have up to 50 meV left. The size correction (after Kumagai and Oba) uses a static permittivity of 51 to 78 by axis. Of two sites it is on the one that is lowest at a charge of −2, by 0.06 eV in PBEsol. Its other charges were started only there, and on another site its levels may differ.", "VASP then ran HSE06 on eight of the defect's structures and on the perfect cell, with the atoms held. Those are the states that were stable in r²SCAN or might become so, and the hybrid hasn't tested any other charge. The valence-band top is the perfect cell's highest level, moved by r²SCAN's step from its k-point to the true top, and the gap of 3.9 eV is HSE06's by our DFT code.", "As the Fermi level rises through the gap, the defect's charge goes from +4 to −2. (+4/−2) lies 3.13 eV above the valence-band top and 0.74 eV below the conduction-band bottom. It takes more than one electron at once (negative U), and there the charge +3 lies 0.53 eV higher, +2 lies 0.60 eV higher, +1 lies 0.77 eV higher, 0 lies 0.48 eV higher and −1 lies 0.48 eV higher.", "Counting from the valence-band top, the study from r²SCAN's energies, in the same gap, has (+4/−2) at 2.91 eV.", "At a charge of −2, it has 3 Ti at 1.90 Å, where O had 3 Ti at 1.86 to 2.00 Å. At a charge of +4, it has 2 O at 1.30 Å and 1 Ti at 2.14 Å, where O had 3 Ti at 1.86 to 2.00 Å (of which 2 Ti are now 3.49 to 3.73 Å away), and lies 1.9 Å off the site, and one Ti atom has moved 1.2 Å away from the defect's site.", "At a charge of +4, HSE06 leaves a force of 0.8 eV/Å, net of any in the perfect cell, on an atom, so that state might gain up to some tenths of an eV by relaxing.", "No charge more positive than +4 was calculated, though it may reach one, so a level may be missing. Only the nearest neighbours are listed, so longer bonds may be left out.", "Another form of this crystal is 5 meV per atom lower, so this one may be unstable to a distortion that this supercell can't hold."]}, "run_times": {"this_property": ["Our DFT code, r²SCAN single point (24 atoms, 36 k-points): 10 s on 4 vCPUs (AMD EPYC).", "Our DFT code, HSE06 single point with band energies (24 atoms, 54 k-points, bands at 1 k-point): 77 s on 16 vCPUs (AMD EPYC).", "Our DFT code, r²SCAN single point with band energies (24 atoms, 72 k-points, bands at 4 k-points): 15 s on 4 vCPUs (AMD EPYC).", "Our DFT code, r²SCAN DFPT Γ-point phonons, permittivity and Born charges with their ground state (24 atoms, 72 k-points, further k-points of its own for the field's response): 79 s on 16 vCPUs (AMD EPYC).", "pydefect, finite-size charge corrections, 35 runs: 2 to 4 s each on 4 vCPUs, summing to 90 s.", "Its runs, timed or not, include those on the perfect crystal, and the semilocal search for the defect's structures."]}}